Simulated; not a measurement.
{"formula": "Ta2PtS7", "space_group": "C2/m", "property": "band gap", "method": {"name": "HSE06, without phonons or spin–orbit coupling, but for the values that name the coupling", "program": "dft", "known_error": "In our tests on nine compounds of Pd, Pt or Ir without moments, none an oxide, fluoride or chloride, HSE06 missed the measured gap by 0.3 eV on average, either way."}, "notes": ["HSE06's band edges were sought on its k-mesh, at points where the ground state's bands lie at or near their edges, and where its own levels pointed to a narrower gap. So a place that symmetry doesn't fix is usually taken from those bands, and is only rough.", "The change that spin–orbit coupling makes to the gap is from HSE06 made self-consistent with it.", "Coordinates of k are in the reciprocal axes of the conventional cell."], "caution": "Some of these results are doubtful; see the notes after them.", "values": {"band_gap_eV": 0.17, "gap_type": "indirect", "valence_top_at": "Γ", "conduction_bottom_at": "zone-boundary point k = (1, 0, 0)", "least_direct_gap_eV": 0.34, "least_direct_gap_at": "near k = (0.22, 0, 0.09)", "band_gap_with_spin_orbit_eV": 0.14, "least_direct_gap_with_spin_orbit_eV": 0.32}, "structure": {"cell": {"a": 13.454, "b": 3.42, "c": 18.139, "beta": 109.27}, "sites": [["Pt", "4i", 0.1899, 0, 0.2128], ["Ta", "4i", 0.2654, 0, 0.9088], ["Ta", "4i", 0.3427, 0, 0.5989], ["S", "4i", 0.0297, 0, 0.4159], ["S", "4i", 0.0699, 0, 0.3004], ["S", "4i", 0.1425, 0, 0.9925], ["S", "4i", 0.2341, 0, 0.6961], ["S", "4i", 0.301, 0, 0.4493], ["S", "4i", 0.3514, 0, 0.167], ["S", "4i", 0.416, 0, 0.8682]], "relaxed_in": "r²SCAN+rVV10", "starting_structure": "a guess, made by putting other elements into another crystal's structure, and relaxing or resizing it with learned potentials"}, "ground_state": {"method": "r²SCAN+rVV10", "program": "dft", "energy_above_hull_meV_per_atom": 37, "band_gap_eV": 0.0, "band_gap_with_spin_orbit_eV": 0.0, "magnetic_order": "none"}, "notes_on_the_results": {"notes": ["In so narrow a gap the coupling may have inverted the bands, which this calculation doesn't check.", "The remaining notes are on the crystal's structure and ground state.", "The crystal's relaxation moved far from the starting structure.", "The ground state's bands, in r²SCAN+rVV10, touch or overlap only slightly, and that functional can close a real gap."]}, "run_times": {"this_property": ["HSE06 single point with band energies, 3 runs (20 atoms, 48 k-points): from 38 s (bands at 4 k-points) to 47 s (bands at 10 k-points) on 32 vCPUs (AMD EPYC), summing to 2.1 min.", "HSE06 single point with band energies, 8 runs (20 atoms): from 29 s (15 k-points, bands at 5 k-points) to 60 s (24 k-points, bands at 11 k-points) on 16 vCPUs, summing to 6.0 min.", "HSE06 single point (20 atoms, 48 k-points): 31 min on 32 vCPUs (AMD EPYC).", "HSE06 single point, 2 runs (20 atoms): 58 s (15 k-points) and 1.8 min (24 k-points) on 16 vCPUs (AMD EPYC).", "HSE06+SOC single point with band energies, 3 runs (20 atoms, 24 k-points): from 5.5 min (bands at 2 k-points) to 8.2 min (bands at 11 k-points) on 16 vCPUs (AMD EPYC), summing to 22 min.", "Together these used 26 vCPU-hours."]}}